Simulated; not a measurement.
{"formula": "GeO2", "space_group": "P2_1/c", "property": "refractive index and optical absorption", "method": {"name": "r²SCAN by independent particles, moved to HSE06's gap, without excitons, local fields, phonons or spin–orbit coupling", "program": "dft", "known_error": "In our tests on 54 crystals with direct gaps over 1.2 eV, it missed the refractive index measured below the gap by 3% on average, while Abbe numbers were about a quarter too high, and absorption near the edge was often only half the measured."}, "notes": ["The remaining notes are on the crystal's structure and ground state.", "The gap in r²SCAN is typically 20 to 30% too narrow, by our tests."], "values": {"refractive_index_at_long_wavelengths": 1.93, "electronic_permittivity": 3.74, "refractive_index_at_589_nm": 1.96, "refractive_index_at_589_nm_by_polarisation": {"along b": 1.94, "at 23° from c": 1.95, "at 11° from a": 1.99}, "birefringence_at_long_wavelengths": 0.05, "birefringence_at_589_nm": 0.048, "abbe_number": 49, "onset_of_direct_absorption_at_1_per_μm_eV": 4.18, "onset_above_band_gap_eV": 0.11, "onset_of_direct_absorption_at_10_per_μm_eV": 6.09, "direct_absorption_at_589_nm_per_μm": 0, "efficiency_of_an_ideal_solar_cell_0.5_μm_thick_by_direct_absorption_percent": 0.0}, "measured": ["Measured on GeO2 (P42/mnm): electronic permittivity 4.1 (in the basal plane).", "Measured on GeO2 (P42/mnm): electronic permittivity 4.4 (along c).", "Measured on GeO2 (amorphous): refractive index 1.61 (at 587.1 nm).", "Measured on GeO2 (α-quartz type, P3121): refractive index 1.695 (in the basal plane).", "Measured on GeO2 (amorphous): refractive index 1.608 (at 589 nm, 293 K).", "Measured on GeO2 (hexagonal, P3121): size of the birefringence 0.04."], "structure": {"cell": {"a": 7.348, "b": 4.32, "c": 5.321, "beta": 101.96}, "sites": [["Ge", "2a", 0, 0, 0], ["Ge", "4e", 0.3347, 0.0033, 0.7943], ["O", "4e", 0.1111, 0.7157, 0.2648], ["O", "4e", 0.2221, 0.2291, 0.0345], ["O", "4e", 0.4463, 0.7332, 0.5972]], "relaxed_in": "r²SCAN", "starting_structure": "a calculated one from the Open Quantum Materials Database"}, "ground_state": {"method": "r²SCAN", "program": "dft", "energy_above_hull_meV_per_atom": 29, "magnetic_order": "none"}, "notes_on_the_results": {"notes": ["Every transition is moved up by 1.16 eV, which makes the least direct gap 4.07 eV, as in HSE06. That is also its band gap.", "The transition across r²SCAN's least direct gap, at Γ, is allowed: its Kane energy 2|p|²/m is 1.78 eV, as a mean over polarisations.", "Some polarisation reaches 1 per μm at 4.09 eV, and at 4.67 eV all of them do, a spread of 0.58 eV. The first polarisation lies along b and the last at 24° from c, 90° apart.", "Up to 11 eV, the mean ε₂, smoothed by 0.1 eV, has a peak of 3.5 at 9.9 eV.", "The onsets share the error of HSE06's gap. In our tests on crystals other than halides to which it gave 4 to 6 eV, HSE06 missed 14 measured band gaps by 0.4 eV on average, nearly always too narrow, and 28 edges of absorption by as much, either way.", "The remaining notes are on the crystal's structure and ground state.", "The crystal lies 29 meV per atom above another structure of this formula, one from the Materials Project in space group P4_2/mnm."]}, "run_times": {"this_property": ["HSE06 single point with band energies (18 atoms, 64 k-points, bands at 2 k-points): 29 s on 16 vCPUs (AMD EPYC).", "r²SCAN single point with independent-particle optics (18 atoms, 96 k-points, 48-point k-mesh for the optics, 121 bands, k·p interpolation between the k-points): 43 s on 4 vCPUs (AMD EPYC).", "r²SCAN single point with independent-particle optics (18 atoms, 96 k-points, 1 k-point for the optics, 26 empty bands): 16 s on 4 vCPUs (AMD EPYC).", "Together these used 12 vCPU-minutes."]}}